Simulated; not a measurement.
{"formula": "CaCu2GaGe", "space_group": "Imm2", "property": "electric field gradients and quadrupole couplings", "method": {"name": "r²SCAN", "program": "dft", "known_error": "In our tests on 74 crystals, 83 quadrupole couplings of various elements lay typically 10% from the measured ones, and within 25% four times in five, though small ones can be far off."}, "notes": ["The gradients are for atoms at rest. Vzz is the tensor's principal value of largest size. A coupling is the size of eQVzz/h, for the isotope's tabulated quadrupole moment Q (Stone, IAEA, INDC(NDS)-0833, 2021). A site's number counts its element's sites in the structure's order."], "caution": "Some of these results are doubtful; see the notes after them.", "structure": {"cell": {"a": 4.033, "b": 4.11, "c": 10.472}, "sites": [["Ca", "2a", 0, 0, 0], ["Cu", "2a", 0, 0, 0.384], ["Cu", "2b", 0, 0.5, 0.7423], ["Ga", "2b", 0, 0.5, 0.2594], ["Ge", "2a", 0, 0, 0.6113]], "relaxed_in": "r²SCAN", "starting_structure": "a calculated one from the Alexandria database"}, "values": {"sites": {"Ca": {"Vzz_1e21_V_per_m2": 1.32, "asymmetry": 0.24, "isotope": "43Ca", "quadrupole_coupling_size_MHz": 1.3, "highest_NQR_line_MHz": 0.277}, "Cu1": {"Vzz_1e21_V_per_m2": -1.39, "asymmetry": 0.78, "Vzz_axis": "along c (towards a neighbouring Ge)", "isotope": "63Cu", "quadrupole_coupling_size_MHz": 7.39, "highest_NQR_line_MHz": 4.05}, "Cu2": {"Vzz_1e21_V_per_m2": 0.83, "asymmetry": 0.35, "Vzz_axis": "along a", "isotope": "63Cu", "quadrupole_coupling_size_MHz": 4.43, "highest_NQR_line_MHz": 2.26}, "Ga": {"Vzz_1e21_V_per_m2": 1.73, "asymmetry": 0.81, "isotope": "69Ga", "quadrupole_coupling_size_MHz": 7.17, "highest_NQR_line_MHz": 3.96}, "Ge": {"Vzz_1e21_V_per_m2": -2.69, "asymmetry": 0.75, "isotope": "73Ge", "quadrupole_coupling_size_MHz": 12.7, "highest_NQR_line_MHz": 2.02}}}, "ground_state": {"method": "r²SCAN", "program": "dft", "energy_above_hull_meV_per_atom": 53, "magnetic_order": "none"}, "notes_on_the_results": {"notes": ["At Cu1, a coarser mesh of k-points changes the gradient by 6%.", "By Löwdin's projections, Cu1's d orbitals hold 9.74 electrons, and dxy + dx²−y² − (dxz + dyz)/2 − dz² is +0.03, with z along the axis of Vzz; Cu2's d orbitals hold 9.73 electrons, and dxy + dx²−y² − (dxz + dyz)/2 − dz² is −0.03, with z along the axis of Vzz. These counts move charge from anions to cations, so they compare only between sites with like neighbours, and to about 0.03 electron. A positive imbalance makes Vzz more positive, but uneven p orbitals, which aren't counted, often outweigh it.", "At Ca, Ga and Ge, a coarser mesh of k-points may change the gradient by up to a quarter, or by 0.04 × 10²¹ V/m² where it is small.", "Where the asymmetry is near 1, Vzz's sign and axis say little."]}, "run_times": {"this_property": ["r²SCAN single point with electric field gradients (5 atoms, 4,500 k-points): 34 s on 16 vCPUs (AMD EPYC).", "r²SCAN single point with electric field gradients (5 atoms, 2,048 k-points): 69 s on 4 vCPUs (AMD EPYC).", "r²SCAN single point (5 atoms, 972 k-points): 38 s on 4 vCPUs (AMD EPYC).", "Together these used 16 vCPU-minutes."]}}